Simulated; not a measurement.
{"formula": "Ca2Hf7O16", "space_group": "R-3", "property": "point defect", "of": {"defect": "interstitial Hf"}, "method": {"name": "HSE06 supercell at one k-point, with the atoms held where r²SCAN left them after a search in PBEsol, and corrected for its size", "program": "VASP 6.6.1, with our DFT code for the band gap and the permittivities, and pydefect 0.10.1 for the correction"}, "notes": ["Charges from +4 to −4 were calculated, in a supercell of 75 atoms whose images lie 9.5 Å apart. There, at one mean-value k-point, away from Γ, VASP relaxed 21 defect structures with PBEsol, and then, with r²SCAN, the best at each charge that the defect held. A relaxation stops, often at its first step in the second functional, once it is predicted to gain under 4 meV more in the first or 8 meV in the second, and that gain is counted. One that runs out of steps may have up to 50 meV left. The size correction (after Kumagai and Oba) uses a static permittivity of 18.3 to 18.9 by axis.", "Where Hf has a partly filled d or f shell, its levels are less sure, since its structures and spins come from semilocal functionals, and a hybrid too can misplace such a shell.", "Each charge's spin was chosen at a k-point that splits degenerate levels, and in PBEsol unless another came close there, so a higher one may be the true one. Only its likeliest places were calculated, so a lower one may have been missed. Only the nearest neighbours are listed, so longer bonds may be left out.", "The remaining notes are on the crystal's structure and ground state.", "The gap in r²SCAN is typically 20 to 30% too narrow, by our tests."], "caution": "Some of these results are doubtful; see the notes after them.", "values": {"host_band_gap_eV": 5.98, "stable_charges": null, "transition_levels": [{"charges": "+4/+3", "above_valence_band_eV": 3.47, "below_conduction_band_eV": 2.5}, {"charges": "+3/+2", "above_valence_band_eV": 3.97, "below_conduction_band_eV": 2.01}, {"charges": "+2/+1", "above_valence_band_eV": 4.43, "below_conduction_band_eV": 1.54}, {"charges": "+1/0", "above_valence_band_eV": 4.44, "below_conduction_band_eV": 1.53}, {"charges": "0/-1", "above_valence_band_eV": null, "below_conduction_band_eV": null}, {"charges": "-1/-4", "above_valence_band_eV": null, "below_conduction_band_eV": null}]}, "structure": {"cell": {"a": 6.327, "c": 26.355}, "sites": [["Ca", "6c", 0, 0, 0.3333], ["Hf", "3a", 0, 0, 0], ["Hf", "18f", 0.0016, 0.3725, 0.8859], ["O", "6c", 0, 0, 0.238], ["O", "6c", 0, 0, 0.4263], ["O", "18f", 0.0076, 0.2882, 0.9596], ["O", "18f", 0.0135, 0.2876, 0.1361]], "relaxed_in": "r²SCAN", "starting_structure": "a calculated one from the Materials Project"}, "ground_state": {"method": "r²SCAN", "program": "our DFT code", "energy_above_hull_meV_per_atom": 3, "magnetic_order": "none"}, "notes_on_the_results": {"notes": ["VASP then ran HSE06 on nine of the defect's structures and on the perfect cell, with the atoms held. Those are the states that were stable in r²SCAN or might become so, with any other spin that lay lowest in PBEsol but that neither of the two could hold, and the hybrid hasn't tested any other charge. The valence-band top is the perfect cell's highest level, moved by r²SCAN's step from its k-point to the true top, and the gap of 6.0 eV is HSE06's by our DFT code. These values leave out spin–orbit coupling, which hardly changes the ground state's gap.", "The study in r²SCAN has these doubts. At a charge of −1, but for the move of the conduction-band bottom to HSE06's, electrons are bound hardly more deeply than in the perfect crystal, if at all, and may lie on the host. So that charge isn't counted. The closed shell at a charge of −2 came out unstable beside a stable open one, from whose structure it wasn't started. So a lower form or spin of it may have been missed, and its energy and levels aren't settled. Whether a charge more negative than +1 is stable isn't known, since that turns on an energy that this method can't give. The hybrid ran only on its structures, so a level beside a charge of −1 and −2 isn't settled here either.", "As the Fermi level rises through the gap, the defect's charge seems to go from +4 to +3, then +2, then +1, then 0, then −1, then −4. (+4/+3) lies 3.47 eV above the valence-band top and 2.50 eV below the conduction-band bottom. (+3/+2) lies 3.97 eV above the valence-band top and 2.01 eV below the conduction-band bottom. (+2/+1) lies 4.43 eV above the valence-band top and 1.54 eV below the conduction-band bottom. (+1/0) lies 4.44 eV above the valence-band top and 1.53 eV below the conduction-band bottom. (0/−1) isn't settled, and came out 4.45 eV above the valence-band top and 1.53 eV below the conduction-band bottom. (−1/−4) isn't settled, and came out 5.11 eV above the valence-band top and 0.87 eV below the conduction-band bottom. It takes more than one electron at once (negative U), and there the charge −2 lies 0.32 eV higher and −3 lies 0.02 eV higher.", "Counting from the valence-band top, the study from r²SCAN's energies, in the same gap, has (+4/+3) at 3.44 eV; (+3/+2) at 3.92 eV; (+2/+1) at 4.31 eV; (+1/−1) at 4.38 eV; (−1/−3) at 5.01 eV; (−3/−4) at 5.08 eV. Not all of that study's levels are settled.", "At a charge of +4, it has 7 O at 2.01 to 2.24 Å. At a charge of +3, with one unpaired electron and 82% of the atoms' spin on two Hf, it has 7 O at 2.05 to 2.27 Å. At a charge of +2, it has 7 O at 2.08 to 2.26 Å. At a charge of +1, with one unpaired electron and 72% of the atoms' spin on two Hf, it has 7 O at 2.07 to 2.28 Å. At a charge of 0, it has 7 O at 2.10 to 2.30 Å.", "The charge +1 is stable by only 0.01 eV, which is within this method's error, so it may not be stable at all. HSE06 often makes so wide a gap too narrow, by a few tenths of an eV or, in the widest, by over 2 eV, so levels may lie further from one edge or both than is given, and one just inside the true gap may be missed."], "on_the_method": {"known_error": "This sort of defect wasn't checked systematically, but donors' levels deeper than 0.1 eV were 0.3 eV from measured ones on average, and anion vacancies' 0.5 eV."}}, "run_times": {"this_property": ["Our DFT code, r²SCAN single point (25 atoms, 32 k-points): 12 s on 4 vCPUs (Intel Xeon 6975P-C).", "Our DFT code, HSE06 single point with band energies (25 atoms, 25 k-points, bands at 2 k-points): 86 s on 16 vCPUs (AMD EPYC).", "Our DFT code, r²SCAN single point with band energies (25 atoms, 81 k-points, bands at 4 k-points): 24 s on 4 vCPUs (Intel Xeon 6975P-C).", "Our DFT code, r²SCAN DFPT Γ-point phonons, permittivity and Born charges with their ground state (25 atoms, 32 k-points, further k-points of its own for the field's response): 3.0 min on 4 vCPUs (AMD EPYC 9R45).", "pydefect, finite-size charge corrections, 35 runs: 2 to 3 s each on 4 vCPUs, summing to 84 s.", "Its runs, timed or not, include those on the perfect crystal, and the semilocal search for the defect's structures."]}}